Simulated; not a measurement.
{"formula": "Y2BeAlBO7", "space_group": "P2_1", "property": "band gap", "method": {"name": "HSE06, without phonons or spin–orbit coupling, but for the values that name the coupling", "program": "dft"}, "notes": ["Coordinates of k are in the reciprocal axes of the conventional cell."], "values": {"band_gap_eV": 6.85, "gap_type": "indirect", "valence_top_at": "zone-boundary point k = (0.5, 0, 0)", "conduction_bottom_at": "Γ", "least_direct_gap_eV": 6.92, "least_direct_gap_at": "Γ", "band_gap_with_spin_orbit_eV": 6.84}, "structure": {"cell": {"a": 4.706, "b": 7.311, "c": 7.325, "beta": 90.02}, "sites": [["Y", "2a", 0.0008, 0, 0.0954], ["Y", "2a", 0.0129, 0.3263, 0.4234], ["Be", "2a", 0.4475, 0.5298, 0.6134], ["Al", "2a", 0.4984, 0.6624, 0.2443], ["B", "2a", 0.4321, 0.8019, 0.8856], ["O", "2a", 0.2178, 0.0251, 0.3861], ["O", "2a", 0.2621, 0.3071, 0.1043], ["O", "2a", 0.2821, 0.3387, 0.6818], ["O", "2a", 0.2837, 0.5847, 0.4205], ["O", "2a", 0.2859, 0.7421, 0.0628], ["O", "2a", 0.292, 0.9825, 0.8409], ["O", "2a", 0.3191, 0.6775, 0.7507]], "relaxed_in": "r²SCAN", "starting_structure": "a calculated one from the Materials Project"}, "ground_state": {"method": "r²SCAN", "program": "dft", "energy_above_hull_meV_per_atom": 0, "band_gap_eV": 5.73, "magnetic_order": "none"}, "notes_on_the_results": {"notes": ["The gap with spin–orbit coupling is HSE06's, less the 0.01 eV that the coupling takes from the gap in r²SCAN on this structure."], "on_the_method": {"known_error": "In our tests on 19 crystals other than halides to which it gave over 6 eV, HSE06 missed the measured gap, mostly an edge of absorption, by 0.65 eV on average, and was usually too narrow."}}, "run_times": {"this_property": ["HSE06 single point with band energies (24 atoms, 24 k-points, bands at 5 k-points): 36 s on 16 vCPUs (Intel Xeon).", "r²SCAN+SOC single point with band energies (24 atoms, 40 k-points, with a search for the band edges over many further k-points): 60 s on 16 vCPUs (AMD EPYC).", "Together these used 26 vCPU-minutes.", "Of these, the runs added for a study of the band edges with spin–orbit coupling (methods run: r²SCAN+SOC) used 16 vCPU-minutes.", "A calculation may also rest on runs that weren't added for it."]}}